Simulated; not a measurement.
{"formula": "Ag3PbCl8", "space_group": "Cm", "property": "band gap", "method": {"name": "HSE06, without phonons or spin–orbit coupling", "program": "dft", "known_error": "In our tests HSE06 left no gap in two magnets that are measured to have one of about 1 eV or more."}, "notes": ["The calculation keeps the crystal's symmetry, so it could miss a gap that needs orbitals or charges to order, or atoms to pair.", "The remaining notes are on the crystal's structure and ground state.", "Without a U, r²SCAN+rVV10 can turn an insulating oxide or halide with moments into a metal.", "r²SCAN+rVV10 can give a metal moments that are too large, or that the real one lacks, and can choose the wrong order."], "caution": "Some of these results are doubtful; see the notes after them.", "structure": {"cell": {"a": 12.316, "b": 7.65, "c": 6.797, "beta": 109.3}, "sites": [["Ag", "2a", 0, 0, 0], ["Ag", "4b", 0.2468, 0.2441, 0.5627], ["Pb", "2a", 0.5366, 0, 0.0058], ["Cl", "2a", 0.2708, 0, 0.3352], ["Cl", "2a", 0.2732, 0, 0.8262], ["Cl", "2a", 0.7308, 0, 0.7918], ["Cl", "2a", 0.7577, 0, 0.3304], ["Cl", "4b", 0.4956, 0.281, 0.2507], ["Cl", "4b", 0.4988, 0.2933, 0.7343]], "relaxed_in": "r²SCAN+rVV10", "starting_structure": "a calculated one from the Alexandria database"}, "values": {"band_gap_eV": 0.0, "sizes_of_the_largest_moments_within_atomic_spheres_μB": {"Ag": 0.36, "Cl": 0.29}}, "ground_state": {"method": "r²SCAN+rVV10", "program": "dft", "energy_above_hull_meV_per_atom": 60, "band_gap_eV": 0.0, "band_gap_with_spin_orbit_eV": 0.0, "magnetic_order": "ferromagnetic", "kind_of_order_is_decided_in_this_method": false}, "notes_on_the_results": {"notes": ["It isn't counted as a half-metal in HSE06: the minority spin has a gap of 0.35 eV, but the Fermi level lies at or beyond its upper edge.", "HSE06's run for the gap ends with other moments than the ground state's: the net moment per formula unit goes from 2.13 to 2.61 μB.", "The remaining notes are on the crystal's structure and ground state.", "The crystal's relaxation began in space group C2/m with 12 atoms in the primitive cell, and didn't keep that symmetry.", "The magnetic order is undecided, since the lowest states are too close to rank with confidence."]}, "run_times": {"this_property": ["HSE06 single point with band energies (12 atoms, 60 k-points, bands at 9 k-points, spin-polarised): 2.7 min on 16 vCPUs (Intel Xeon).", "PBEsol+U single point (12 atoms, 8 k-points, spin-polarised): 21 s on 4 vCPUs (Intel Xeon).", "HSE06 single point (12 atoms, 60 k-points, spin-polarised): 2.0 min on 16 vCPUs (Intel Xeon).", "Together these used 77 vCPU-minutes."]}}